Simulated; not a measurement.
{"material": "amorphous H₄₈Si₃₀N₂₂ at 2.353 g/cm³", "nominal_atomic_percent": {"H": 48.0, "N": 22.0, "Si": 30.0}, "how_its_cells_were_made": "Learned potentials (NEPs) cooled 6 melts of about 152 atoms (starting temperature 2900 to 3200 K) at 6.2 to 26 K/ps, at the stated density. Of several coolings of each, the amorphous one of lowest energy was annealed by the learned potential PET-MAD. The amorphous ones were 6 from the NEP fitted to PBEsol. VASP, in r²SCAN+rVV10 without spin, then relaxed each glass's atoms at 0 K. Springs hindered gas molecules from forming while it was hot. The density is an input. So fast a quench leaves far more dangling bonds than a real film has, and the composition may really crystallise or unmix.", "cell": "Number 1 of 4. One cell's values scatter about the glass's.", "atoms_in_the_cell": {"H": 73, "N": 33, "Si": 46}, "structure": {"method": "A learned potential's quench, last relaxed in r²SCAN+rVV10 by our DFT code.", "cubic_cell_side_angstrom": 10.885, "positions_angstrom": {"H": [[1.71, 0.88, 8.02], [4.02, 6.85, 4.7], [3.11, 3.08, 3.51], [1.71, 10.33, 3.37], [1.85, 9.38, 7.41], [2.51, 7.77, 3.15], [4.87, 4.45, 4.61], [10.12, 0.59, 3.97], [7.77, 9.43, 9.11], [0.04, 8.68, 7.77], [4.12, 1.14, 1.78], [5.32, 8.38, 5.57], [0.94, 7.94, 10.46], [4.65, 9.09, 0.87], [1.04, 6.54, 6.85], [10.1, 4.83, 0.59], [6.43, 2.63, 1.87], [9.36, 2.38, 3.52], [8.13, 1.12, 7.23], [5.1, 2.65, 3.56], [10.71, 10.5, 6.2], [6.77, 3.97, 5.27], [3.28, 7.43, 0.96], [1.65, 0.94, 0.45], [10.13, 10.07, 2.17], [10.23, 8.84, 9.37], [10.36, 6.35, 9.56], [1.41, 2.35, 7.49], [1.99, 1.24, 2.55], [0.29, 10.06, 0.35], [3.84, 9.65, 2.66], [6.97, 10.25, 6.99], [8.24, 0.54, 4.97], [1.61, 7.55, 5.04], [1.43, 10.28, 9.56], [3.09, 9.07, 4.94], [5.29, 8.57, 3.48], [9.08, 7.25, 5.84], [9.99, 2.71, 0.43], [10.76, 5.67, 5.54], [7.4, 2.56, 4.01], [3.04, 8.79, 9.68], [6.98, 4.29, 3.35], [3.06, 2.29, 0.37], [5.03, 4.69, 6.86], [0.03, 1.06, 9.89], [8.58, 7.59, 9.72], [10.24, 1.33, 6.8], [7.79, 5.57, 6.71], [0.96, 8.88, 2.06], [10.7, 0.04, 8.53], [5.2, 2.16, 0.24], [8.4, 5.76, 4.76], [0.39, 9.68, 4.2], [6.86, 9.75, 5.01], [2.58, 9.7, 0.77], [1.77, 0.29, 5.75], [5.75, 5.98, 5.65], [4.33, 3.24, 1.77], [8.55, 3.78, 1.63], [9.31, 5.2, 7.96], [0.22, 5.39, 8.23], [6.93, 7.39, 8.81], [5.76, 6.33, 3.43], [8.98, 9.48, 4.86], [3.11, 7.41, 6.32], [10.78, 8.26, 5.98], [0.11, 1.41, 1.88], [7.27, 7.58, 4.37], [3.78, 7.39, 8.24], [8.92, 10.29, 10.78], [8.49, 0.5, 9.29], [1.21, 5.84, 3.6]], "N": [[7.61, 9.21, 2.46], [3.41, 2.69, 6.24], [3.24, 4.81, 0.12], [10.1, 4.71, 3.2], [5.98, 0.96, 8.78], [9.65, 8.08, 0.93], [9.57, 3.01, 8.74], [6.78, 7.69, 0.32], [1.28, 3.56, 1.68], [0.95, 6.38, 1.56], [3.97, 10.85, 7.09], [2.45, 5.01, 5.38], [6.61, 10.63, 0.3], [3.51, 5.47, 2.68], [6.21, 0.44, 3.19], [5.91, 5.16, 1.1], [2.81, 5.16, 8.13], [5.98, 1.45, 5.91], [0.86, 2.81, 4.45], [4.21, 3.12, 8.89], [1.14, 3.44, 9.82], [5.12, 6.18, 9.58], [10.19, 7.48, 3.57], [7.51, 2.48, 10.45], [3.78, 0.66, 4.37], [3.76, 0.4, 9.85], [5.29, 9.08, 9.17], [9.32, 3.52, 5.83], [7.83, 5.24, 9.86], [8.08, 6.38, 2.29], [7.13, 3.35, 7.75], [0.97, 3.22, 7.13], [8.45, 1.08, 1.82]], "Si": [[0.02, 7.76, 2.01], [5.46, 7.48, 8.48], [10.59, 2.48, 10.01], [1.98, 3.39, 5.61], [8.05, 9.49, 7.67], [10.25, 9.97, 7.51], [4.32, 4.65, 1.42], [1.17, 6.16, 5.01], [4.0, 3.87, 7.48], [9.96, 0.59, 2.51], [6.79, 1.71, 7.38], [2.33, 10.72, 10.63], [7.22, 10.77, 1.91], [2.09, 7.68, 9.58], [10.27, 8.77, 4.71], [7.77, 2.6, 1.27], [8.96, 6.35, 8.98], [3.07, 10.06, 3.85], [6.66, 5.51, 2.6], [1.8, 2.61, 3.0], [10.1, 3.37, 4.27], [6.48, 6.04, 10.6], [4.71, 10.57, 8.61], [2.57, 6.76, 2.07], [0.15, 4.86, 1.73], [3.82, 5.44, 4.37], [7.98, 3.64, 9.24], [3.47, 5.86, 9.71], [10.09, 2.74, 7.13], [7.75, 4.16, 6.34], [1.24, 4.4, 8.43], [6.01, 7.28, 6.29], [9.18, 6.1, 3.57], [8.17, 7.38, 7.0], [5.81, 9.09, 10.84], [10.01, 9.33, 10.71], [2.22, 3.47, 0.24], [6.68, 8.83, 3.88], [2.37, 6.88, 7.48], [8.04, 7.87, 1.46], [4.62, 1.89, 9.82], [4.74, 1.3, 3.1], [4.28, 1.21, 5.9], [2.24, 10.75, 7.08], [7.26, 0.83, 10.0], [7.03, 1.24, 4.52]]}}, "density": {"method": "It's an input.", "g_per_cm3": 2.35}, "pressure": {"method": "The static pressure at that density, in r²SCAN+rVV10 by our DFT code.", "known_error": "It was within 1.5 GPa of VASP's in 19 films. It depends on the quench, and isn't a prediction of a deposited film's stress.", "caution": "Some of these results are doubtful; see the notes after them.", "gpa": 10.6, "notes_on_the_results": {"caution": ["At this density the quenched network is strongly compressed, so the values below aren't those of a film that is free of stress."]}}, "thermal_conductivity": {"method": "Calculated by the harmonic theory of Allen and Feldman, in r²SCAN+rVV10 without spin, by our plane-wave PAW DFT code. That relaxed the cell's atoms again at its volume, to 0.003 eV/Å, and found its force constants by perturbation theory, at 500 eV and the k-point (¼, ¼, ¼). They were interpolated to 4×4×4 wavevectors, with the long-ranged forces of the Born charges. A mode's diffusivity sums its couplings to the others by the heat flux, and we gave that sum's delta function a Gaussian's standard deviation of 1.7 meV, which is four spacings of the lower half of the modes. The modes have Bose–Einstein statistics, and the structure is frozen at every temperature. Anharmonicity, the long free paths of sound waves, any electrons' heat and a film's interfaces are left out.", "known_error": "It failed its check, and can read far too low. For 17 films of silicon nitride, silicon and carbon at room temperature, it gave a median 0.7 of the measured value, and 0.4 to 1.0 for eight in ten. It told them apart no better than one constant does. Hydrogenated silicon came out at a third of the measured value, and a bulk diamond-like carbon at under a tenth. Three carbon films read 0.8 to 1.5 at room temperature, and 0.4 to 0.9 at 100 K.", "at_300_k_w_per_m_k": 0.887, "along_x_y_and_z_at_300_k_w_per_m_k": [0.846, 0.836, 0.98], "by_temperature_w_per_m_k": {"100 K": 0.401, "150 K": 0.568, "200 K": 0.696, "250 K": 0.801, "300 K": 0.887, "400 K": 1.02, "500 K": 1.1, "600 K": 1.16}}, "dielectric_response": {"method": "Perturbation theory in r²SCAN+rVV10 by our DFT code, on a shifted 2×2×2 mesh, with the ions' part from the harmonic modes at Γ. One soft mode can dominate that part in a cell.", "known_error": "These weren't checked against measurements, and defect levels in a quenched cell's gap can inflate them. In 16 cells the electronic constant was a median 7% above that of a method in VASP, and the static one 11%.", "electronic_dielectric_constant": 4.57, "static_dielectric_constant": 8.48, "mean_born_charges_e": {"H": -0.49, "N": -2.58, "Si": 2.63}}, "notes_on_the_results": {"remarks": ["2 melts gave no relaxation. The relaxation stalled.", "The cells together hold free molecules, which a real film might lose: 1 H4Si, 2 H6Si2."]}, "run_times": ["r²SCAN+rVV10 relaxation, perturbation theory with a field and Allen–Feldman sums in our DFT code (152 atoms): 952 s on 16 vCPUs (AMD EPYC)."]}